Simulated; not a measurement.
{"formula": "NaScCl4", "space_group": "Pbcn", "property": "Seebeck coefficient against doping and temperature", "of": {"carriers": "holes"}, "method": {"name": "Boltzmann equation at a constant relaxation time, on r²SCAN's bands with spin–orbit coupling and without rVV10", "program": "The DFT code and BoltzTraP2 26.3.1", "known_error": "In our only tests with gaps over 1 eV in r²SCAN, on three oxides and TiCoSb, whose gaps reach 2.2 eV, it fell short of all 14 measured coefficients, typically by a third. Our checks add no k-points between the lines that a note describes, so a value can occasionally be off by several times what they show, above all where many bands cross near an edge, as in a supercell."}, "notes": ["Each mass is that of one parabolic band with as many holes and the same conductivity or Seebeck coefficient.", "The values without an axis are for grains of all orientations side by side.", "While one sign of carrier conducts, the coefficient depends on how the relaxation time changes with energy, and not on its length. The second set of values has scattering in proportion to the density of states, which in doped crystals missed measurements by more, nearly always falling short, and sometimes had the wrong sign.", "Doping only moves the Fermi level in the static crystal's bands, which is crude at 10²¹ per cm³. Phonon drag and polarons are left out, and whether the crystal can be so doped or so heated isn't calculated.", "The remaining notes are on the crystal's structure and ground state.", "The gap of a halide in r²SCAN+rVV10 is typically 25 to 35% too narrow, by our tests."], "caution": "Some of these results are doubtful; see the notes after them.", "structure": {"cell": {"a": 6.092, "b": 15.35, "c": 6.347}, "sites": [["Na", "4c", 0, 0.1797, 0.25], ["Sc", "4c", 0, 0.4289, 0.25], ["Cl", "8d", 0.2298, 0.4498, 0.574], ["Cl", "8d", 0.239, 0.3205, 0.1038]], "relaxed_in": "r²SCAN+rVV10", "starting_structure": "a measured one from the Crystallography Open Database"}, "values": {"net_doping_per_cm3": [1e+18, 1e+19, 1e+20, 1e+21], "seebeck_coefficient_microvolt_per_K": {"300 K": [698, 500, 306, 141], "600 K": [791, 593, 395, 202], "900 K": [830, 631, 433, 236]}, "seebeck_coefficient_with_scattering_by_density_of_states_microvolt_per_K": {"300 K": [624, 426, 230, 62], "600 K": [731, 532, 335, 148], "900 K": [790, 591, 393, 201]}, "seebeck_coefficient_by_axis_microvolt_per_K": {"a": {"300 K": [718, 520, 323, 146], "600 K": [803, 605, 407, 213], "900 K": [839, 641, 442, 245]}, "b": {"300 K": [666, 468, 274, null], "600 K": [null, null, null, null], "900 K": [null, null, null, null]}, "c": {"300 K": [718, 520, 327, 164], "600 K": [805, 606, 409, 213], "900 K": [837, 638, 440, 241]}}, "conductivity_over_relaxation_time_1e18_per_ohm_m_s": {"300 K": [0.0035, 0.035, 0.34, 2.6], "600 K": [0.002, 0.02, 0.2, 1.8], "900 K": [0.0014, 0.014, 0.14, 1.3]}, "conductivity_over_relaxation_time_by_axis_1e18_per_ohm_m_s": {"a": {"300 K": [0.0032, 0.032, 0.32, 2.6], "600 K": [0.0021, 0.021, 0.2, 1.9], "900 K": [0.0015, 0.015, 0.15, 1.4]}, "b": {"300 K": [0.004, 0.039, 0.37, null], "600 K": [null, null, null, null], "900 K": [null, null, null, null]}, "c": {"300 K": [0.0034, 0.034, 0.33, 2.8], "600 K": [0.0022, 0.022, 0.22, 2.0], "900 K": [0.0017, 0.017, 0.16, 1.6]}}, "fermi_level_below_the_valence_band_top_eV": {"300 K": [-0.15, -0.09, -0.03, 0.04], "600 K": [-0.37, -0.25, -0.13, -0.01], "900 K": [-0.61, -0.43, -0.26, -0.07]}, "conductivity_mass_in_electron_masses": {"300 K": [8.0, 8.0, 8.3, 11], "600 K": [14, 14, 14, 16], "900 K": [20, 20, 20, 22]}, "seebeck_mass_in_electron_masses": {"300 K": [4.9, 4.9, 5.0, 5.6], "600 K": [5.0, 5.0, 5.0, 4.9], "900 K": [4.5, 4.5, 4.5, 4.3]}, "highest_power_factor_over_relaxation_time_1e10_W_per_m_K2_s": {"300 K": 5.2, "600 K": 7.2, "900 K": 7.3}, "doping_at_that_power_factor_per_cm3": {"300 K": 9e+20, "600 K": 1e+21, "900 K": 1e+21}, "seebeck_coefficient_at_that_power_factor_microvolt_per_K": {"300 K": 150, "600 K": 202, "900 K": 236}, "gap_of_these_bands_eV": 4.22}, "ground_state": {"method": "r²SCAN+rVV10", "program": "dft", "energy_above_hull_meV_per_atom": 1, "magnetic_order": "none"}, "notes_on_the_results": {"notes": ["The holes are so heavy that they may hop rather than move in bands, which the calculation assumes.", "The bands have a gap of 4.22 eV, against a gap of 4.22 eV without spin–orbit coupling.", "The sums count the calculated bands' states within 1.2 eV of the band edges, with BoltzTraP2's limit on the Fermi function's argument (fd._FD_XMAX) set to 60. For the second set, our script finds the mean squared velocity at each energy in bins of 0.005 meV, on up to eight randomly shifted k-meshes.", "BoltzTraP2 interpolated the bands from 162 k-points that symmetry leaves distinct, and misses further points near the edges by about 3 meV. The crystal's lattice planes lie up to 15.3 Å apart, so each k-point near a band edge was put on a line of 16 across the zone, at right angles to those planes. As a check, the sums were repeated with lines of half as many, and with a Fourier series that is smoother from one line to the next, each time with other random shifts. That changes the given tables of Seebeck coefficients and conductivities by 5% or less, with a coefficient's size taken as at least 86 μV/K and at most 500. Any that it changes by over 5%, or doesn't give, is null, as is an axis's coefficient wherever its conductivity is. So is any mass or power factor that rests on one, or itself changes by over 10%, or whose best doping isn't settled.", "The highest power factor is sought among the dopings of 10¹⁷ to 10²¹ per cm³ that give the coefficient the carriers' own sign, and leave the Fermi level within 0.5 eV of the gap. At 600 and 900 K it is still rising at one of those limits.", "The remaining notes are on the crystal's structure and ground state.", "Learned potentials relaxed some other structures of this formula and put them higher, and DFT didn't calculate them, so one may still be lower."]}, "run_times": {"this_property": ["r²SCAN single point (24 atoms, 18 k-points): 14 s on 4 vCPUs (AMD EPYC).", "r²SCAN single point (24 atoms, 72 k-points): 11 s on 16 vCPUs (AMD EPYC).", "r²SCAN single point with band energies, 3 runs (24 atoms, 18 k-points): from 10 s (bands at 17 k-points) to 16 s (bands at 49 k-points) on 16 vCPUs (AMD EPYC), summing to 38 s.", "r²SCAN+SOC single point with band energies, 2 runs (24 atoms, 18 k-points): 29 s (bands at 22 k-points) and 43 s (bands at 47 k-points) on 16 vCPUs.", "r²SCAN+SOC single point with band energies (24 atoms, 18 k-points, bands at 139 k-points): 3.7 min on 16 vCPUs (Intel Xeon).", "BoltzTraP2, band interpolation and Boltzmann transport, 3 runs (24 atoms, 35 bands): from 24 s (90 irreducible k-points) to 34 s (162 irreducible k-points) on 4 vCPUs (AMD EPYC), summing to 87 s.", "Together these used 99 vCPU-minutes."]}}